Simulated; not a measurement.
{"formula": "La2UPuN6", "space_group": "P2_1/c", "property": "refractive index and optical absorption", "method": {"name": "r²SCAN by independent particles, moved to HSE06's gap, without excitons, local fields, phonons or spin–orbit coupling", "program": "dft", "known_error": "We have no test on magnets, and in our tests on 54 other crystals with direct gaps over 1.2 eV, it missed the refractive index measured below the gap by 3% on average."}, "notes": ["Spin–orbit coupling, which is left out, splits a partly filled f shell, and may change the gap and this spectrum markedly.", "The onsets share the error of HSE06's gap. We have no test on such magnets, and in our tests on four magnetic dioxides of actinides HSE06 missed the measured gap by 0.3 eV on average.", "The remaining notes are on the crystal's structure and ground state.", "A partly filled 5f shell has several states in r²SCAN, and a calculation can end in one that is up to 0.1 eV per atom above the lowest, with another gap and another ranking of the magnetic orders. In our tests against measurement, r²SCAN bound U₂N₃ too strongly, by 0.12 to 0.15 eV per atom, though it had UN's formation energy right.", "r²SCAN puts the filled 5f levels of plutonium too high and the empty ones too low, so the real gap may be much wider than r²SCAN's.", "With spin–orbit coupling a gap in r²SCAN is usually too narrow, so it needn't be nearer the real one than the gap without.", "r²SCAN can choose the wrong magnetic order, or give one to a crystal that really has none."], "caution": "Some of these results are doubtful; see the notes after them.", "values": {"refractive_index_at_long_wavelengths": 2.95, "electronic_permittivity": 8.68, "refractive_index_at_589_nm": 3.36, "refractive_index_at_589_nm_by_polarisation": {"nearly perpendicular to the ab plane": 3.26, "along b": 3.31, "at 6° from a": 3.51}, "birefringence_at_long_wavelengths": 0.206, "birefringence_at_589_nm": 0.249, "abbe_number": null, "onset_of_direct_absorption_at_1_per_μm_eV": 2.03, "onset_above_band_gap_eV": 0.11, "onset_of_direct_absorption_at_10_per_μm_eV": 2.55, "direct_absorption_at_589_nm_per_μm": 3.0, "efficiency_of_an_ideal_solar_cell_0.5_μm_thick_by_direct_absorption_percent": 21.0}, "structure": {"cell": {"a": 5.892, "b": 6.063, "c": 10.256, "beta": 123.97}, "sites": [["La", "4e", 0.2618, 0.0463, 0.7554], ["U", "2a", 0, 0, 0], ["Pu", "2d", 0.5, 0, 0.5], ["N", "4e", 0.1398, 0.0285, 0.2353], ["N", "4e", 0.2902, 0.6846, 0.05], ["N", "4e", 0.3285, 0.1949, 0.0446]], "relaxed_in": "r²SCAN", "starting_structure": "a calculated one from the Alexandria database"}, "ground_state": {"method": "r²SCAN", "program": "dft", "energy_above_hull_meV_per_atom": 31, "magnetic_order": "ferromagnetic", "kind_of_order_is_decided_in_this_method": false}, "notes_on_the_results": {"notes": ["Every transition is moved up by 1.04 eV, which makes the least direct gap 1.91 eV, as in HSE06. That is also its band gap.", "The transition across r²SCAN's least direct gap, at Γ, is forbidden or nearly so: its Kane energy 2|p|²/m is under 0.01 eV. The first transition at that point whose mean Kane energy is 1 eV or more lies 1.58 eV higher.", "The polarisations' onsets lie close together: their spread, from where one reaches 1 per μm to where all do, is 0.05 eV.", "Up to 9 eV, the mean ε₂, smoothed by 0.1 eV, has a peak of 9.2 at 6.6 eV.", "Light of 589 nm lies above the direct gap, so the index there is the real part of a complex one, which we haven't tested and which can change fast with the wavelength. The mean index rises by 0.3450 from 656 to 486 nm, for an Abbe number of 6.8, which doesn't count, since the crystal absorbs at or near those wavelengths.", "Sunlight (AM1.5G) offers 16.7 mA/cm² above the band gap of 1.91 eV, of which a film 500 nm thick on a mirror, with no reflection at its front, absorbs 14.2. With only the radiative loss of a perfect absorber with that gap, a film's efficiency would be 21.0%. That is as uncertain as the absorption near the edge.", "The shift exceeds the gap that it corrects, so the strength of the absorption near the edge is uncertain. Where that absorption is strong, the index is uncertain too, even at long wavelengths. In a magnet one shift for all transitions is crude, and those within an ion's own shell, which colour many such crystals, are missing. With uranium and Pu, spin–orbit coupling could lower the edge by anything from almost nothing to about 1.2 eV, and no value from this spectrum is corrected for that. If p, d or f levels of uranium and Pu form a band edge, spin–orbit coupling mixes them, which can brighten a weak or forbidden transition, though not one that parity forbids. r²SCAN misplaces the f levels of La, uranium and Pu, so the transitions from or to them are unreliable.", "The remaining notes are on the crystal's structure and ground state.", "The ground state's moments on plutonium are the spins alone, without the orbital moments that spin–orbit coupling brings. The real moments on plutonium, and their order, may be quite different, or they may vanish.", "The magnetic order is undecided, since the lowest states are too close to rank with confidence.", "The gap depends on the order: in r²SCAN and on the same k-points, another state, with opposed spins and no net moment, has a gap that is 0.14 eV wider."]}, "run_times": {"this_property": ["HSE06 single point with band energies, 2 runs (20 atoms, 24 k-points, bands at 5 k-points, spin-polarised): 9.6 to 11 min each on 16 vCPUs (Intel Xeon).", "PBEsol+U single point, 2 runs (20 atoms, 8 k-points, spin-polarised): 44 to 49 s each on 4 vCPUs (Intel Xeon).", "PBEsol+U search for the lowest filling of the orbitals (20 atoms, 8 k-points, spin-polarised, light settings): 1.7 min on 4 vCPUs (Intel Xeon).", "r²SCAN single point with independent-particle optics, 2 runs (20 atoms, 144 k-points, spin-polarised): 3.5 min (1 k-point for the optics, 123 empty bands) and 49 min (160 empty bands, k·p interpolation between the k-points) on 16 vCPUs (Intel Xeon).", "Together these used 20 vCPU-hours."]}}